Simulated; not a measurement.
{"formula": "BaPdAs", "space_group": "P6_3/mmc", "property": "electric field gradients and quadrupole couplings", "method": {"name": "r²SCAN+rVV10", "program": "dft", "known_error": "In our tests on 74 crystals, 83 quadrupole couplings of various elements lay typically 10% from the measured ones, and within 25% four times in five, though small ones can be far off."}, "notes": ["The gradients are for atoms at rest. Vzz is the tensor's principal value of largest size. A coupling is the size of eQVzz/h, for the isotope's tabulated quadrupole moment Q (Stone, IAEA, INDC(NDS)-0833, 2021)."], "caution": "Some of these results are doubtful; see the notes after them.", "values": {"sites": {"Ba": {"Vzz_1e21_V_per_m2": -7.79, "asymmetry": 0.0, "isotope": "137Ba", "quadrupole_coupling_size_MHz": 44.5, "highest_NQR_line_MHz": 22.2}, "Pd": {"Vzz_1e21_V_per_m2": null}, "As": {"Vzz_1e21_V_per_m2": -14.0, "asymmetry": 0.0, "Vzz_axis": "along c", "isotope": "75As", "quadrupole_coupling_size_MHz": 105, "highest_NQR_line_MHz": 52.5}}}, "structure": {"cell": {"a": 4.343, "c": 9.465}, "sites": [["Ba", "2a", 0, 0, 0], ["Pd", "2c", "1/3", "2/3", 0.25], ["As", "2d", "1/3", "2/3", 0.75]], "relaxed_in": "r²SCAN+rVV10", "starting_structure": "a calculated one from the Alexandria database"}, "ground_state": {"method": "r²SCAN+rVV10", "program": "dft", "energy_above_hull_meV_per_atom": 0, "magnetic_order": "none"}, "notes_on_the_results": {"notes": ["In 10²¹ V/m², Vzz comes out as +6.02 (asymmetry 0.00) at Pd. That isn't given as a value, since it's what is left of large parts that cancel, on which our codes have disagreed.", "By Löwdin's projections, As's p orbital along the axis of Vzz holds 1.42 electrons, and the two across it 1.19 each on average. These counts move charge from anions to cations, so they compare only between sites with like neighbours, and to about 0.03 electron. In our tests such counts followed large changes of a gradient, but not always those of about 10%.", "At Ba, a coarser mesh of k-points may change the gradient by up to a quarter, or by 0.04 × 10²¹ V/m² where it is small."]}, "run_times": {"this_property": ["r²SCAN+rVV10 single point with electric field gradients (6 atoms, 3,249 k-points): 10 s on 16 vCPUs (AMD EPYC).", "r²SCAN+rVV10 single point with electric field gradients (6 atoms, 1,575 k-points): 18 s on 4 vCPUs (AMD EPYC).", "r²SCAN+rVV10 single point (6 atoms, 864 k-points): 18 s on 4 vCPUs (AMD EPYC).", "Together these used 5.1 vCPU-minutes."]}}